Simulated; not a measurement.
{"formula": "HfFePt2", "space_group": "P4/mmm", "property": "optical response and colour of a metal", "method": {"name": "r²SCAN", "program": "dft", "known_error": "In our tests on 21 metals, its reflectance near 633 nm missed the measured one by 4 percentage points in the median, but by 19 to 28 in copper, TiN and AuAl₂, and in an earlier test by 38 in VN."}, "notes": ["The spectrum is that of independent particles, without local fields or spin–orbit coupling. The free electrons' damping isn't calculated, but taken as 0.1 eV. The transitions between bands are smeared by 0.1 eV, and their lifetimes, which would smooth peaks and dips, are left out.", "A reflectance is a flat surface's at normal incidence, and the colour is that of its mirror reflection in daylight. They and ε are means over polarisations. The film is free-standing and has that mean ε, and the sunlight is AM1.5G. The sphere is far smaller than the wavelength, and a value for a range is a mean over photon energy.", "These are the figures of the magnetic order that is given, and can change much with that order. The plasma energy and colour can be far off if the moments are false.", "The lowest plasmon is taken as the first energy at which ε₁ rises through zero with an ε₂ under 2, or under 5 if that zero is sharp. The strongest peak of energy loss can lie far higher. Over 8 eV ε₁ often grazes zero, so the plasmon can be many eV wide, and another zero could have counted. Its energy hasn't been tested against measurement.", "The remaining notes are on the crystal's structure and ground state.", "r²SCAN puts the magnetic metals Cr, Fe and Co too low in energy beside many of their compounds, so one that has been made can seem unstable, most of all where that element is among its competing phases.", "r²SCAN can give a metal moments that are too large, or that the real one lacks, and can choose the wrong order."], "structure": {"cell": {"a": 3.952, "c": 3.952}, "sites": [["Hf", "1a", 0, 0, 0], ["Fe", "1c", 0.5, 0.5, 0], ["Pt", "2e", 0, 0.5, 0.5]], "relaxed_in": "r²SCAN", "starting_structure": "a calculated one from the Alexandria database"}, "values": {"unscreened_plasma_energy_of_free_electrons_eV": 4.11, "least_unscreened_plasma_energy_over_polarisations_eV": 3.78, "polarisation_of_plasmon_and_onset": "along c", "lowest_plasmon_eV": 14.29, "interband_onset_eV": null, "reflectance_percent": {"450 nm": 56, "550 nm": 55, "633 nm": 57, "650 nm": 56}, "permittivity_at_633_nm": {"ε1": 10, "ε2": 31}, "interband_ε2": {"0.5 eV": 14, "0.75 eV": 17, "1 eV": 20, "1.25 eV": 23, "1.5 eV": 27, "2 eV": 30, "3 eV": 21, "5 eV": 10}, "colour_CIELAB": {"L*": 79, "a*": 1, "b*": 0, "C*": 1}, "sunlight_absorbed_by_an_opaque_piece_percent": 45, "daylight_through_a_10_nm_film_percent": 16, "width_of_hyperbolic_range_eV": 0.0, "absorption_of_a_small_sphere_in_water_um2_per_um3": {"400 to 700 nm": 9.4, "700 to 1350 nm": 3.6}, "mean_interband_ε2_from_800_to_2500_nm": 20}, "ground_state": {"method": "r²SCAN", "program": "dft", "energy_above_hull_meV_per_atom": 74, "magnetic_order": "ferromagnetic"}, "notes_on_the_results": {"notes": ["The free electrons' plasma energy is 4.11 eV (3.8 across c and 4.7 along c). The plasmon is given for light polarised along c, where the crystal conducts best. That polarisation's ε₁ first rises through zero at 0.97 eV, but with an ε₂ of 14 that is too damped to count as a plasmon. The lowest zero that is sharp, or has little loss, is the plasmon at 14.29 eV.", "Up to 8 eV, the mean ε₂ of the transitions between bands has a local peak of 31 at 1.9 eV. For light polarised along c, the ε₂ of the transitions between bands is already over 1 at 0.3 eV, the lowest energy that is looked at, so no onset is given. A clear window, in which it stays under 1 just above the plasmon, is looked for only where the plasmon lies under 5 eV.", "At 633 nm, by axis, ε is 7.5 + 36i across c and 15 + 21i along c. Depending on the polarisation, it reflects 60% across c and 50% along c, a contrast of 10 points.", "The absorption of a small sphere of it in water has no strong, clear peak between 0.5 and 5 eV, but rises to 52 μm² per μm³ by 5 eV. The sphere's plasmon needs ε₁ near −3.5 and a small ε₂.", "From 3.07 eV to 3.75 eV, ε₁ is negative for one polarisation and positive for another, and that is the widest of several such stretches. But to count as hyperbolic it has to be larger in size than ε₂ in both, and no such range is 0.05 eV wide. Within that stretch it comes nearest at 3.60 eV, where ε is −2.5 + 16i across c and 2.7 + 17i along c."]}, "run_times": {"this_property": ["r²SCAN single point with independent-particle optics (4 atoms, 3,456 k-points, 82 bands, k·p interpolation between the k-points, spin-polarised): 2.3 min on 4 vCPUs (AMD EPYC)."]}}